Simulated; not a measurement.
{"formula": "Co2Ni4Pd3", "space_group": "C2/m", "property": "magnetic ground state among collinear orders", "method": {"name": "r²SCAN", "program": "dft", "known_error": "On metals of V to Ni other than oxides and halides in our tests, it told rightly whether a magnet has a net moment or is an antiferromagnet in 82 of 96, made strong magnets' net moments 14% too large on average, and gave moments to 13 of 22 that have no magnetic order. Its competing phases and elements may have used any of our builds. Put on one zero, their energies agreed within 0.13 meV per atom in nine of ten, but about one magnetic run in fifty ended in another state."}, "notes": ["The moments are spins alone, and a site's is that within a sphere whose radius is about 0.4 of its atom's shortest bond.", "A label such as Ni1 counts that element's sites, in the structure's order.", "Moments that are too large can reverse the polarisation's sign, as they do in iron.", "r²SCAN puts the magnetic metals Cr, Fe and Co too low in energy beside many of their compounds, so one that has been made can seem unstable, most of all where that element is among its competing phases.", "In our tests r²SCAN made most magnetic metals' net moments too large, a few by over half. A weak moment can be several times too large, and even a large one may not be real."], "caution": "Some of these results are doubtful; see the notes after them.", "values": {"magnetic_order": "ferromagnetic", "kind_of_order_is_decided_in_this_method": true, "net_moment_μB_per_formula_unit": 7.96, "magnetisation_T": 0.85, "site_moments_μB": {"Co": 2.13, "Ni1": 0.86, "Ni2": 0.86, "Pd1": 0.29, "Pd2": 0.3}, "spin_polarisation_at_fermi_level_percent": -73, "list_of_orders": [{"order": "parallel spins", "energy_meV_per_magnetic_atom": 0}, {"order": "spins opposed in none of the Ni2–Ni2 pairs at 2.45 Å, none of the Co–Ni1 pairs at 2.56 Å, all of the Ni1–Ni1 pairs at 2.81 Å and none of the Co–Ni1 pairs at 3.65 Å", "energy_meV_per_magnetic_atom": 44}, {"order": "spins opposed in none of the Co–Ni1 pairs at 2.56 Å, none of the Ni1–Ni1 pairs at 2.81 Å and all of the Co–Ni1 pairs at 3.65 Å (0.9 μB on only half of the Ni)", "energy_meV_per_magnetic_atom": 80}, {"order": "spins opposed in all of the Ni2–Ni2 pairs at 2.45 Å, all of the Co–Ni1 pairs at 2.56 Å, all of the Ni1–Ni1 pairs at 2.81 Å and all of the Co–Ni1 pairs at 3.65 Å (0.5 μB on Ni)", "energy_meV_per_magnetic_atom": 148}]}, "structure": {"cell": {"a": 10.941, "b": 3.629, "c": 5.797, "beta": 107.57}, "sites": [["Co", "4i", 0.2266, 0, 0.3343], ["Ni", "4i", 0.1218, 0, 0.6734], ["Ni", "4i", 0.3255, 0, 0.0019], ["Pd", "2a", 0, 0, 0], ["Pd", "4i", 0.4387, 0, 0.6596]], "relaxed_in": "r²SCAN", "starting_structure": "a calculated one from the Alexandria database"}, "ground_state": {"method": "r²SCAN", "program": "dft", "energy_above_hull_meV_per_atom": 63}, "notes_on_the_results": {"notes": ["By their coarse meshes of k-points, the list's energies can be several meV off.", "The polarisation is averaged over about 0.1 eV, and is negative since it favours the minority spin.", "This is the lowest state found from 36 collinear starts. The list's distances and energies, per Co or Ni atom, are from rougher runs with fewer k-points, on the structure relaxed from parallel spins. With the two compared states relaxed and with the full k-points, the best other state lies 40 meV per Co or Ni atom higher. The list leaves out further states, from +92 up."]}}